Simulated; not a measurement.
{"formula": "SrGaF5", "space_group": "P2_12_12_1", "property": "relaxed structure and formation energy", "method": {"name": "r²SCAN", "program": "dft", "known_error": "On oxides and halides in our tests, it missed measured formation enthalpies by 0.07 eV per atom and volumes by 1% on average. Its competing phases and elements may have used any of our builds. Put on one zero, their energies agreed within 0.13 meV per atom in nine of ten, but about one magnetic run in fifty ended in another state."}, "notes": ["A learned potential took the relaxation's first steps, and DFT finished it. No distortion of lower symmetry was looked for, except any that an order of spins or orbitals brings, so the crystal may be unstable against one.", "The hull is built from a list of measured and predicted phases of these elements, in the same method. Most of those were relaxed by a learned potential and then loosely by DFT, which in a few left the potential's cell as it was.", "A label such as F1 counts that element's sites, in the structure's order.", "The formation energy is relative to fcc Sr (ferromagnetic in r²SCAN, unlike the real metal; the moments lower that metal by about 8 meV per Sr atom), α-Ga and F₂ molecules.", "The gap of a halide in r²SCAN is typically 25 to 35% too narrow, by our tests."], "caution": "Some of these results are doubtful; see the notes after them.", "values": {"formation_energy_eV_per_atom": -3.495, "energy_above_hull_meV_per_atom": 16, "cohesive_energy_eV_per_atom": 4.79, "band_gap_eV": 6.93, "gap_is_direct": false, "least_direct_gap_eV": 6.94, "density_g_per_cm3": 4.56, "volume_Å3_per_atom": 13.12, "magnetic_order": "none", "dimensions_of_bonding": 3, "is_polar": false, "nearest_neighbours_Å": {"Ga–F": 1.84, "Sr–F": 2.43}, "neighbours": {"Sr": "11 F at 2.43 to 3.13 Å [1 more F at 3.63 Å]", "Ga": "6 F at 1.84 to 1.97 Å [GaF₆ octahedron, angles 86 to 95°]", "F1 and F4": "1 Ga at 1.85 to 1.87 Å and 2 Sr at 2.43 to 2.74 Å", "F2": "2 Ga at 1.92 and 1.97 Å (142° apart) and 1 Sr at 2.63 Å", "F3": "1 Ga at 1.89 Å and 3 Sr (1 at 2.57, 1 at 2.86 and 1 at 2.95 Å)", "F5": "1 Ga at 1.84 Å and 3 Sr (1 at 2.47, 1 at 3.08 and 1 at 3.13 Å)"}, "shortest_distances_of_other_pairs_Å": {"Sr–Ga": 3.42, "Ga–Ga": 3.68}, "lowest_mixture_of_other_formulas": [{"formula": "Sr5Ga2F16", "space_group": "Ccce", "share_of_atoms": 0.657, "formation_energy_eV_per_atom": -3.792, "structure_is_by_analogy": true}, {"formula": "GaF3", "space_group": "R-3c", "share_of_atoms": 0.343, "formation_energy_eV_per_atom": -2.903, "structure_is_from": "the Materials Project"}], "energy_above_that_mixture_meV_per_atom": -8}, "structure": {"cell": {"a": 4.999, "b": 5.457, "c": 13.466}, "sites": [["Sr", "4a", 0.2445, 0.1486, 0.1571], ["Ga", "4a", 0.1881, 0.1407, 0.4101], ["F", "4a", 0.0363, 0.8708, 0.4707], ["F", "4a", 0.061, 0.8555, 0.018], ["F", "4a", 0.0707, 0.64, 0.1921], ["F", "4a", 0.099, 0.0503, 0.8263], ["F", "4a", 0.1705, 0.5786, 0.8547]], "relaxed_in": "r²SCAN", "before_relaxation": {"source": "a guess, made by putting other elements into another crystal's structure, and relaxing or resizing it with learned potentials", "space_group": "P2_12_12_1", "cell": {"a": 4.917, "b": 5.523, "c": 13.557}, "sites": [["Sr", "4a", 0.242, 0.1503, 0.1566], ["Ga", "4a", 0.1843, 0.1499, 0.4085], ["F", "4a", 0.029, 0.8793, 0.4657], ["F", "4a", 0.0657, 0.8567, 0.0166], ["F", "4a", 0.0731, 0.6598, 0.1943], ["F", "4a", 0.0916, 0.0328, 0.8254], ["F", "4a", 0.1819, 0.5617, 0.8585]]}}, "notes_on_the_results": {"notes": ["Through its 11 F, Sr shares faces with 2 Sr and 2 Ga, edges with 2 Sr and 2 Ga, and corners with 6 Sr and 2 Ga. Through its 6 F, Ga shares faces with 2 Sr, edges with 2 Sr, and corners with 2 Sr and 2 Ga (Ga–F–Ga 142°).", "The crystal lies 16 meV per atom above another structure of this formula, one built by analogy with a form of SrAlF₅, in space group P2_1/c. That structure has a formation energy of −3.512 eV per atom and 13.3 Å³ per atom, and is listed with 56 atoms in its primitive cell. On its own mesh of k-points, that structure's gap is 7.0 eV in r²SCAN.", "No moments survive from a start with parallel spins.", "The band gap is indirect, from a point near k = (0.08, 0, 0) to Γ. At their nearest, the two edges' k-points lie 0.10 Å⁻¹ apart. The least direct gap lies at Γ. Here k is in the reciprocal axes of the conventional cell."]}, "run_times": {"relaxation_and_ground_state": ["The learned potential PET-MAD, first guess at the structure, which DFT may not use (28 atoms): 17 s on 4 vCPUs (Intel Xeon).", "r²SCAN single point (28 atoms, 36 k-points, spin-polarised): 33 s on 4 vCPUs (AMD EPYC).", "r²SCAN single point (28 atoms, 100 k-points): 13 s on 16 vCPUs (AMD EPYC).", "r²SCAN relaxation (28 atoms, 36 k-points, 5 steps): 18 s on 16 vCPUs (AMD EPYC).", "r²SCAN single point with band energies, 2 runs (28 atoms, 36 k-points): 13 s (bands at 21 k-points) and 22 s (bands at 76 k-points) on 16 vCPUs (AMD EPYC).", "r²SCAN single point with band energies (28 atoms, 36 k-points, bands at 10 k-points): 29 s on 4 vCPUs (AMD EPYC).", "Together these used 23 vCPU-minutes."]}}